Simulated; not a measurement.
{"material": "amorphous Ta₀.₉Be₀.₁O₂.₀₁N₀.₂₂ on monolayer WSe₂", "family": "amorphous insulators on monolayer channels", "design": {"channel": "WSe2", "host": "Ta", "guest": "Be", "share": 0.1, "nitrogen": 0.1}, "what": "one cell of amorphous Ta₀.₉Be₀.₁O₂.₀₁N₀.₂₂", "formula": "Be3Ta27N7O60", "method": "Quenched from the melt with the learned potential PET-MAD, which also gave the vibrations, and relaxed with its cell in r²SCAN (our DFT code). The gap with vibrations is from one snapshot, so its difference from the gap at rest is noisy. A gap is at Γ. It passes over one filled level for every 20 anions, and up to as many empty ones that are spread over fewer than ten atoms. The optical permittivity is from r²SCAN in VASP.", "check_against_measurements": {"summary": "This method failed its check, against 20 barriers for holes by photoemission on MoS₂ and WS₂ of one or more layers. A change of insulator was 1.31 eV off (root mean square), where 0.5 was allowed and predicting no change gives 1.28. The values were 1.0 eV off, and the worst, one each of TiO₂ and ZnO, 2.5 eV. Three changes of channel on silica were 0.95 eV off, against 0.57. Six conduction edges by internal photoemission were from 0.4 eV too low to 1.4 eV too high. These figures are from before hydrogen was tethered to the anions in the melt. The channel's gap, which the barrier for electrons subtracts, is unchecked, as are the density, the permittivity and the bonds.", "properties": {}}, "caveats": ["By our own rule, a cell is partly crystallised if its cations' strongest Bragg peak is over half a perfect crystal's. Glassy ones have 0.15 to 0.4 of it, and some lie between.", "The hybrid's gaps of these glasses can miss those of real films by about 2 eV either way. Silica's is 9.9 eV against a measured 8.9 (Afanas'ev and Stesmans, 2000)."], "quench_ps": 13.8, "partly_crystallised": false, "density_g_cm3": 7.383, "optical_permittivity_zz": 4.417, "gap_ev": {"r2scan": 3.376, "hse06": 4.267, "dielectric_dependent_pbe0": 4.832, "dielectric_dependent_pbe0_with_vibrations": 4.64}, "cations": {"Be": {"anions_around": 4.0, "median_bond_angstrom": 1.642}, "Ta": {"anions_around": 5.815, "median_bond_angstrom": 1.974}}, "largest_force_left_ev_angstrom": 0.041, "structure_from_learned_potential": {"lattice_angstrom": [[11.062, 0.0, 0.0], [0.0, 11.062, 0.0], [0.0, 0.0, 11.062]], "sites_fractional": [["O", 0.9045, 0.3063, 0.9899], ["O", 0.5642, 0.4064, 0.2308], ["O", 0.8888, 0.8444, 0.294], ["O", 0.5947, 0.7556, 0.8414], ["Ta", 0.5028, 0.7796, 0.5139], ["O", 0.8217, 0.0436, 0.4099], ["O", 0.2843, 0.525, 0.7042], ["Ta", 0.1549, 0.5814, 0.1924], ["Ta", 0.1271, 0.0191, 0.9994], ["O", 0.7247, 0.6918, 0.2775], ["O", 0.7355, 0.5649, 0.802], ["Ta", 0.7173, 0.7333, 0.7312], ["O", 0.0545, 0.111, 0.4011], ["O", 0.8891, 0.1841, 0.2291], ["O", 0.3996, 0.2479, 0.146], ["Be", 0.5729, 0.3985, 0.3777], ["O", 0.6883, 0.43, 0.0377], ["O", 0.7917, 0.9776, 0.1494], ["Ta", 0.6639, 0.0318, 0.0412], ["O", 0.1324, 0.861, 0.9329], ["O", 0.8633, 0.6287, 0.4664], ["O", 0.0819, 0.9042, 0.3484], ["Ta", 0.3924, 0.4309, 0.8128], ["N", 0.3051, 0.4691, 0.1743], ["Ta", 0.0068, 0.772, 0.448], ["Ta", 0.0094, 0.7191, 0.9052], ["Ta", 0.2052, 0.6641, 0.6316], ["O", 0.4927, 0.4022, 0.668], ["Ta", 0.5186, 0.0756, 0.4559], ["O", 0.0377, 0.0153, 0.142], ["O", 0.5009, 0.0609, 0.2861], ["O", 0.2447, 0.3086, 0.4753], ["O", 0.3721, 0.7676, 0.9914], ["Be", 0.718, 0.6199, 0.4614], ["Ta", 0.808, 0.4642, 0.9107], ["Ta", 0.4166, 0.5662, 0.2744], ["O", 0.8861, 0.7536, 0.7962], ["N", 0.5292, 0.6144, 0.1462], ["Ta", 0.4087, 0.3252, 0.5406], ["O", 0.1719, 0.072, 0.5933], ["O", 0.7172, 0.9011, 0.6982], ["Ta", 0.5532, 0.3108, 0.0759], ["Ta", 0.2098, 0.9726, 0.4578], ["Ta", 0.9494, 0.3194, 0.1528], ["Ta", 0.6961, 0.537, 0.2031], ["O", 0.4969, 0.3195, 0.9143], ["O", 0.7433, 0.0828, 0.8986], ["O", 0.1273, 0.6985, 0.7739], ["O", 0.4331, 0.4642, 0.4201], ["O", 0.867, 0.0995, 0.6792], ["O", 0.4651, 0.5599, 0.8956], ["N", 0.6453, 0.6906, 0.5756], ["O", 0.1528, 0.6833, 0.0555], ["O", 0.9871, 0.0814, 0.9217], ["O", 0.9017, 0.8625, 0.5413], ["Ta", 0.2358, 0.3333, 0.0898], ["Ta", 0.7741, 0.0026, 0.5699], ["O", 0.3075, 0.2916, 0.7071], ["O", 0.9276, 0.7922, 0.0401], ["Ta", 0.9392, 0.0173, 0.2858], ["O", 0.0377, 0.2462, 0.7616], ["N", 0.8668, 0.4525, 0.2381], ["O", 0.0881, 0.4461, 0.0907], ["O", 0.6506, 0.1206, 0.5626], ["O", 0.6725, 0.5044, 0.3885], ["O", 0.3718, 0.7241, 0.6082], ["O", 0.0251, 0.6551, 0.2941], ["O", 0.0778, 0.6073, 0.5265], ["O", 0.3858, 0.9349, 0.4813], ["O", 0.769, 0.6298, 0.0679], ["O", 0.5365, 0.2697, 0.4325], ["O", 0.4891, 0.0206, 0.0461], ["O", 0.2375, 0.1484, 0.0583], ["N", 0.113, 0.2647, 0.2121], ["O", 0.2726, 0.057, 0.3123], ["O", 0.2784, 0.6693, 0.2817], ["Ta", 0.7951, 0.7918, 0.1496], ["Ta", 0.107, 0.2748, 0.3852], ["O", 0.4864, 0.7067, 0.3705], ["O", 0.2649, 0.9307, 0.1021], ["N", 0.1613, 0.8207, 0.5367], ["Ta", 0.3642, 0.0625, 0.1639], ["O", 0.2201, 0.0756, 0.847], ["Ta", 0.9539, 0.5052, 0.3851], ["Ta", 0.8783, 0.1785, 0.8289], ["O", 0.799, 0.3331, 0.8007], ["Be", 0.2394, 0.804, 0.0262], ["N", 0.6557, 0.1869, 0.1072], ["O", 0.4026, 0.1499, 0.5576], ["O", 0.6431, 0.8349, 0.0626], ["O", 0.2635, 0.376, 0.9265], ["Ta", 0.1848, 0.1769, 0.7247], ["O", 0.9674, 0.3486, 0.4606], ["O", 0.6102, 0.9214, 0.482], ["O", 0.9559, 0.5536, 0.9176], ["Ta", 0.5176, 0.701, 0.992], ["O", 0.1166, 0.4613, 0.3365]]}, "structure_after_r2scan": {"lattice_angstrom": [[11.025, -0.18, -0.003], [-0.18, 11.354, 0.146], [-0.003, 0.146, 10.732]], "sites_fractional": [["O", 0.91, 0.3087, 0.981], ["O", 0.5819, 0.3945, 0.2297], ["O", 0.8893, 0.8444, 0.2922], ["O", 0.6027, 0.737, 0.8372], ["Ta", 0.5006, 0.7812, 0.5171], ["O", 0.8055, 0.0294, 0.4017], ["O", 0.2793, 0.5117, 0.6899], ["Ta", 0.1509, 0.5785, 0.1929], ["Ta", 0.13, 0.0205, 0.9963], ["O", 0.7243, 0.6895, 0.2829], ["O", 0.7474, 0.5602, 0.7813], ["Ta", 0.7268, 0.7291, 0.7234], ["O", 0.0293, 0.1265, 0.4048], ["O", 0.8871, 0.1869, 0.2213], ["O", 0.403, 0.251, 0.146], ["Be", 0.5728, 0.397, 0.3788], ["O", 0.6992, 0.4322, 0.0275], ["O", 0.789, 0.9788, 0.1468], ["Ta", 0.6659, 0.037, 0.0346], ["O", 0.1314, 0.8653, 0.9293], ["O", 0.8591, 0.6318, 0.4653], ["O", 0.0692, 0.9205, 0.3625], ["Ta", 0.3899, 0.4361, 0.8163], ["N", 0.3041, 0.4683, 0.1826], ["Ta", 0.9951, 0.7717, 0.4443], ["Ta", 0.0141, 0.7203, 0.9079], ["Ta", 0.2031, 0.6532, 0.6317], ["O", 0.4968, 0.4147, 0.6667], ["Ta", 0.5161, 0.0788, 0.4693], ["O", 0.0341, 0.0112, 0.1395], ["O", 0.5004, 0.0723, 0.2945], ["O", 0.231, 0.2901, 0.5041], ["O", 0.3764, 0.7715, 0.9954], ["Be", 0.7144, 0.6355, 0.4393], ["Ta", 0.8159, 0.4564, 0.8917], ["Ta", 0.4129, 0.5701, 0.2808], ["O", 0.8978, 0.7502, 0.7885], ["N", 0.5279, 0.6046, 0.1484], ["Ta", 0.4093, 0.3263, 0.5512], ["O", 0.1641, 0.0461, 0.5914], ["O", 0.7215, 0.8974, 0.7102], ["Ta", 0.5615, 0.3104, 0.074], ["Ta", 0.2156, 0.9572, 0.4616], ["Ta", 0.9472, 0.327, 0.1505], ["Ta", 0.6996, 0.5359, 0.2007], ["O", 0.4989, 0.3297, 0.9111], ["O", 0.7495, 0.091, 0.8892], ["O", 0.1394, 0.6902, 0.7824], ["O", 0.4271, 0.4552, 0.4188], ["O", 0.8758, 0.0946, 0.67], ["O", 0.4531, 0.5657, 0.8995], ["N", 0.6486, 0.6992, 0.5658], ["O", 0.1536, 0.6865, 0.0554], ["O", 0.9946, 0.092, 0.9185], ["O", 0.8959, 0.856, 0.5452], ["Ta", 0.2382, 0.3334, 0.099], ["Ta", 0.7703, 0.9967, 0.5726], ["O", 0.3251, 0.2876, 0.7217], ["O", 0.925, 0.791, 0.0404], ["Ta", 0.9347, 0.0254, 0.2856], ["O", 0.0555, 0.2372, 0.7383], ["N", 0.8667, 0.455, 0.2402], ["O", 0.0881, 0.4475, 0.0912], ["O", 0.6541, 0.1185, 0.5724], ["O", 0.6619, 0.5112, 0.3885], ["O", 0.3722, 0.7182, 0.6159], ["O", 0.0248, 0.6522, 0.2936], ["O", 0.0631, 0.5991, 0.5377], ["O", 0.3896, 0.9321, 0.492], ["O", 0.7508, 0.6438, 0.0652], ["O", 0.5376, 0.2719, 0.4458], ["O", 0.4897, 0.026, 0.0461], ["O", 0.2361, 0.1498, 0.0636], ["N", 0.1098, 0.272, 0.2197], ["O", 0.2705, 0.0505, 0.3151], ["O", 0.2753, 0.666, 0.2815], ["Ta", 0.7903, 0.7967, 0.1485], ["Ta", 0.0942, 0.2798, 0.399], ["O", 0.4817, 0.7142, 0.3685], ["O", 0.2672, 0.9352, 0.0989], ["N", 0.1646, 0.7984, 0.5192], ["Ta", 0.3658, 0.0678, 0.1636], ["O", 0.2231, 0.0791, 0.8402], ["Ta", 0.952, 0.5065, 0.3993], ["Ta", 0.8906, 0.1813, 0.8151], ["O", 0.8199, 0.3331, 0.7756], ["Be", 0.2429, 0.8101, 0.0246], ["N", 0.6624, 0.1883, 0.098], ["O", 0.3955, 0.1467, 0.5712], ["O", 0.6361, 0.8404, 0.0605], ["O", 0.259, 0.3815, 0.9302], ["Ta", 0.2008, 0.1707, 0.703], ["O", 0.9543, 0.3512, 0.4716], ["O", 0.6055, 0.9265, 0.4929], ["O", 0.9524, 0.5569, 0.9226], ["Ta", 0.5198, 0.7031, 0.9945], ["O", 0.1138, 0.4626, 0.3498]]}, "run_times": ["r²SCAN and HSE06 on the channel in our DFT code, 2 runs (3 to 12 atoms): 24 to 45 s each on 16 vCPUs (AMD EPYC, Intel Xeon).", "melt, quench and vibrations of the glass with PET-MAD, 6 runs (97 atoms): 979 to 2,559 s each on 4 vCPUs (AMD EPYC, Intel Xeon).", "r²SCAN relaxation of the glass in our DFT code, 6 runs (97 atoms): 176 to 738 s each on 16 vCPUs (AMD EPYC, Intel Xeon).", "levels of the glass in our DFT code, once with HSE06 and twice with dielectric-dependent PBE0, 6 runs (97 atoms): 195 to 451 s each on 16 vCPUs (AMD EPYC).", "melt and quench of the film with PET-MAD, 16 runs (138 atoms): 1,253 to 2,501 s each on 4 vCPUs (AMD EPYC, Intel Xeon).", "relaxation of the sheet on the film with PET-MAD and D3, 16 runs (174 atoms): 424 to 708 s each on 4 vCPUs (AMD EPYC, Intel Xeon).", "r²SCAN+rVV10 relaxation of the stack in our DFT code, 16 runs (174 atoms): 92 to 639 s each on 16 vCPUs (AMD EPYC, Intel Xeon)."]}